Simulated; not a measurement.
{"formula": "Ti8FeGa2", "space_group": "Immm", "property": "magnetic ground state among collinear orders", "method": {"name": "r²SCAN", "program": "dft", "known_error": "On metals of V to Ni other than oxides and halides in our tests, it told rightly whether a magnet has a net moment or is an antiferromagnet in 82 of 96, made strong magnets' net moments 14% too large on average, and gave moments to 13 of 22 that have no magnetic order. Its competing phases and elements may have used any of our builds. Put on one zero, their energies agreed within 0.13 meV per atom in nine of ten, but about one magnetic run in fifty ended in another state."}, "notes": ["The moments are spins alone, and a site's is that within a sphere whose radius is about 0.4 of its atom's shortest bond.", "A label such as Ti1 counts that element's sites, in the structure's order.", "r²SCAN puts the magnetic metals Cr, Fe and Co too low in energy beside many of their compounds, so one that has been made can seem unstable, most of all where that element is among its competing phases.", "Plain r²SCAN's moments in the antiferromagnetic metals that we tested were about right where the measured ones are large, but 1 to 2 μB too high where those are about 2 μB or less. Plain r²SCAN also gives moments, small or large, to many metals that have no magnetic order."], "caution": "Some of these results are doubtful; see the notes after them.", "structure": {"cell": {"a": 4.534, "b": 5.996, "c": 12.987}, "sites": [["Ti", "4g", 0, 0.2619, 0], ["Ti", "4i", 0, 0, 0.1775], ["Ti", "8l", 0, 0.2336, 0.369], ["Fe", "2b", 0, 0.5, 0.5], ["Ga", "4j", 0.5, 0, 0.3124]], "relaxed_in": "r²SCAN", "starting_structure": "a calculated one from the Alexandria database"}, "values": {"magnetic_order": "antiferromagnetic", "kind_of_order_is_decided_in_this_method": true, "net_moment_μB_per_formula_unit": 0.0, "site_moments_μB": {"Ti1": [0.47, -0.47], "Ti2": [0.95, -0.95], "Ti3": [0.24, -0.24], "Fe": [0.85, -0.85]}, "list_of_orders": [{"order": "the ground state's order (spins opposed in all of the Fe–Ti3 pairs at 2.33 Å, all of the Fe–Ti1 pairs at 2.76 Å, none of the Ti3–Ti3 pairs at 2.78 Å, none of the Ti1–Ti2 pairs at 2.79 Å, all of the Fe–Ti2 pairs at 3.24 Å and none at 5.12 Å)", "energy_meV_per_magnetic_atom": -52}, {"order": "spins opposed in all of the Fe–Ti3 pairs at 2.33 Å, all of the Fe–Ti1 pairs at 2.76 Å, all of the Ti3–Ti3 pairs at 2.78 Å, none of the Ti1–Ti2 pairs at 2.79 Å, all of the Fe–Ti2 pairs at 3.24 Å and half at 5.12 Å", "energy_meV_per_magnetic_atom": -39}, {"order": "spins opposed in all of the Fe–Ti1 pairs at 2.76 Å, half of the Ti1–Ti2 pairs at 2.79 Å, half of the Fe–Ti2 pairs at 3.24 Å and half at 5.12 Å (0.5 to 0.9 μB on only half of the Ti and 0.6 μB on Fe)", "energy_meV_per_magnetic_atom": -6.9}, {"order": "spins opposed in all of the Fe–Ti1 pairs at 2.76 Å, none of the Ti1–Ti2 pairs at 2.79 Å, all of the Fe–Ti2 pairs at 3.24 Å and all at 5.12 Å (0.6 μB on only half of the Ti and 0.5 μB on Fe)", "energy_meV_per_magnetic_atom": 0}]}, "ground_state": {"method": "r²SCAN", "program": "dft", "energy_above_hull_meV_per_atom": 56}, "notes_on_the_results": {"notes": ["By their coarse meshes of k-points, the list's energies can be several meV off.", "Spins are opposed in all of the Fe–Ti2 pairs at 3.23 Å and in all of the Ti2–Ti2 pairs at 4.20 Å. The spins form alternating (100) layers, 2.3 Å apart.", "This is the lowest state found from 26 collinear starts. The list's distances and energies, per magnetic atom, are from rougher runs with fewer k-points, on the structure relaxed from parallel spins. With the two compared states relaxed and with the full k-points, this state lies 54 meV per magnetic atom below the state that parallel spins led to. Some spins of a parallel start turned over by themselves, so there is no relaxed parallel state to compare with. The list leaves out further states, from +22 up. The atoms that count as magnetic here are 1/4 of the Ti and all of the Fe."]}}